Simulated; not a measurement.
{"formula": "Co(VO)2(PO4)2", "space_group": "P2_1/c", "property": "effective masses", "method": {"name": "r²SCAN+U without spin–orbit coupling or phonons, as the bare bands' conductivity masses, averaged over each edge's carriers at 300 K", "program": "The DFT code and BoltzTraP2 26.3.1"}, "notes": ["A carrier's mass is the harmonic mean over directions.", "The distance to the next band is the least at one k-point, among the states within 0.1 eV of the edge.", "The moments are held in their order, which a real crystal may have lost at 300 K. Another order, even of nearly the same energy, can halve or double a heavy mass.", "Values are capped at 50 mₑ. A heavier mass is only rough, and the interpolation's noise can make it far too light.", "These masses can depend strongly on the U, and with the same U two codes differed by a quarter in one of our tests. Real carriers in such a crystal may hop as small polarons, which are left out.", "The remaining notes are on the crystal's structure and ground state.", "In our tests on oxides, the gap in r²SCAN with a U missed measured ones by 0.5 eV on average, and was about as often too wide as too narrow.", "r²SCAN+U can choose the wrong magnetic order, or give one to a crystal that really has none."], "caution": "Some of these results are doubtful; see the notes after them.", "values": {"electron_mass_mₑ": 6.0, "electron_masses_by_direction_mₑ": {"along c": 2.2, "along b": 40, "along a": "over 50"}, "electron_density_of_states_mass_mₑ": 12, "effective_density_of_conduction_states_at_300_K_per_cm3": 1e+21, "distance_to_the_next_conduction_band_of_its_spin_eV": 0.0, "hole_mass_mₑ": "over 50", "hole_masses_by_direction_mₑ": {"along b": 37, "along c": "over 50", "along a": "over 50"}, "hole_density_of_states_mass_mₑ": 20, "effective_density_of_valence_states_at_300_K_per_cm3": 2.2e+21, "distance_to_the_next_valence_band_of_its_spin_eV": 0.0}, "structure": {"cell": {"a": 6.341, "b": 7.333, "c": 7.349, "beta": 89.9}, "sites": [["Co", "2a", 0, 0, 0], ["V", "4e", 0.2592, 0.2203, 0.3304], ["P", "4e", 0.2512, 0.6218, 0.1253], ["O", "4e", 0.0572, 0.7502, 0.6199], ["O", "4e", 0.2245, 0.0055, 0.7923], ["O", "4e", 0.2334, 0.1628, 0.1135], ["O", "4e", 0.2617, 0.5089, 0.9519], ["O", "4e", 0.4434, 0.7451, 0.1448]], "relaxed_in": "r²SCAN+U (U = 2.3 eV on Co and 1 eV on V)", "starting_structure": "a calculated one from the Materials Project"}, "ground_state": {"method": "r²SCAN+U", "program": "dft", "energy_above_hull_meV_per_atom": 0, "magnetic_order": "antiferromagnetic"}, "notes_on_the_results": {"notes": ["Electrons: 2.17 mₑ along c, 39.8 along b and 77 along a, with a harmonic mean of 6.01. Their density-of-states mass, with all bands and valleys, is 11.9 mₑ. At the edge's own wavevector, the next band of its spin lies 0.07 eV higher. Among the states within 0.1 eV of the edge, that vertical distance falls to zero.", "Holes: 37.0 mₑ along b, 77 along c and 300 along a, with a harmonic mean of 69. Their density-of-states mass, with all bands and valleys, is 19.9 mₑ. Two bands of one spin meet at the edge.", "The gap of these bands, 1.77 eV, is well under HSE06's, 3.36, but HSE06 can overstate the gaps of such compounds, so either may be the nearer.", "The magnetic cell is twice as large as the crystal's primitive cell. That folds the bands, so the next band can be the same one, brought from another wavevector."], "on_the_method": {"known_error": "We have no test on magnets or on bands as narrow as its electrons' and holes', whose masses depend strongly on the functional and the U, and whose real carriers often hop as small polarons."}}, "run_times": {"this_property": ["r²SCAN+U single point with band energies, 8 runs (60 atoms, 64 k-points, spin-polarised): from 77 s (bands at 2 k-points) to 5.6 min (bands at 260 k-points) on 16 vCPUs (AMD EPYC), summing to 28 min.", "BoltzTraP2, band interpolation and Boltzmann transport (60 atoms, 24 bands, 436 irreducible k-points): 5 s on 4 vCPUs (AMD EPYC).", "Together these used 7.6 vCPU-hours."]}}